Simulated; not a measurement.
{"formula": "CsAuS", "space_group": "Cmcm", "property": "spin–orbit splittings at the band edges", "method": {"name": "r²SCAN with spin–orbit coupling", "program": "dft", "known_error": "In our tests on 11 semiconductors with no atom heavier than tellurium, r²SCAN's split-off energies were typically 5% under the measured ones (in Carrier and Wei, arXiv:cond-mat/0403409), while its gaps are usually too narrow, and its spin splittings have had only one test against measurement (Sakano et al., arXiv:1205.3005)."}, "notes": ["The bands, and so the gap, were made self-consistent with spin–orbit coupling, with no atom moved.", "The crystal has an inversion, which with time reversal keeps every level twofold, so no band's spins are split.", "Coordinates of k are in the reciprocal axes of the conventional cell.", "The remaining notes are on the crystal's structure and ground state.", "The gap in r²SCAN+rVV10 is typically 20 to 30% too narrow, by our tests.", "With spin–orbit coupling a gap in r²SCAN+rVV10 is usually too narrow, so it needn't be nearer the real one than the gap without."], "caution": "The crystal's structure or ground state is in some doubt; see the notes after the results.", "values": {"r²SCAN_gap_without_the_coupling_eV": 2.17, "r²SCAN_gap_with_the_coupling_eV": 2.02, "valence_top_at": "zone-boundary point k = (0, 1, 0)", "conduction_bottom_at": "Γ", "valence_spin_splitting_meV": 0, "valence_spin_splitting_coefficient_α_eV_Å": 0, "conduction_spin_splitting_meV": 0, "conduction_spin_splitting_coefficient_α_eV_Å": 0}, "structure": {"cell": {"a": 6.92, "b": 8.431, "c": 6.633}, "sites": [["Cs", "4c", 0, 0.377, 0.25], ["Au", "4a", 0, 0, 0], ["S", "4c", 0, 0.8076, 0.25]], "relaxed_in": "r²SCAN+rVV10", "starting_structure": "a calculated one from the Materials Project"}, "ground_state": {"method": "r²SCAN+rVV10", "program": "dft", "energy_above_hull_meV_per_atom": 0, "magnetic_order": "none"}, "notes_on_the_results": {"notes": ["Without the coupling, neither edge is a threefold level that lies clear of the other bands, so no split-off energy is given.", "The remaining notes are on the crystal's structure and ground state.", "Learned potentials relaxed some other structures of this formula and put them higher, and DFT didn't calculate them, so one may still be lower."]}, "run_times": {"this_property": ["r²SCAN single point, 2 runs (6 atoms): 5 s (60 k-points) and 6 s (192 k-points) on 4 vCPUs (AMD EPYC).", "r²SCAN single point with band energies, 4 runs (6 atoms, 60 k-points): from 6 s (bands at 8 k-points) to 8 s (bands at 76 k-points) on 4 vCPUs (AMD EPYC), summing to 28 s.", "r²SCAN+SOC single point with band energies (6 atoms, 60 k-points, with a search for the band edges over many further k-points): 10 s on 16 vCPUs (AMD EPYC).", "Together these used 5.3 vCPU-minutes."]}}